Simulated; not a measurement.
{"formula": "Mg2Rh3Ge", "space_group": "P-3m1", "property": "Bader charges", "method": {"name": "r²SCAN, with Bader's analysis of the density", "program": "our DFT code", "known_error": "In our tests on over 100 crystals, our DFT code's and VASP's mean charges of an element differed by 0.01 e in the median, and by about 0.3 e at most, in perchlorates, where our DFT code's match a calculation with all the electrons."}, "notes": ["Sites are numbered by element in the order of the structure's list, and are given only where an element's atoms differ by 0.05 e or more.", "A Bader charge is not an oxidation state: in a salt it's usually smaller, and in an alloy it also counts how the atoms share the space.", "Our own script averages the atoms' charges, and gives any maximum of the density on a bond between two like atoms of a non-metal or metalloid to those atoms.", "Electrons between the atoms, as in an electride, count as an atom's unless the density has a maximum there."], "values": {"mean_charges_e": {"Mg": 1.6, "Rh": -1.14, "Ge": 0.22}, "charges_of_unlike_sites_e": {"Rh1": -1.32, "Rh2": -1.05}, "mean_basin_volumes_Å3": {"Mg": 4.9, "Rh": 20.2, "Ge": 13.8}}, "structure": {"cell": {"a": 4.307, "c": 5.247}, "sites": [["Mg", "2d", "1/3", "2/3", 0.1565], ["Rh", "1a", 0, 0, 0], ["Rh", "2d", "1/3", "2/3", 0.652], ["Ge", "1b", 0, 0, 0.5]], "relaxed_in": "r²SCAN", "starting_structure": "a calculated one from the Open Quantum Materials Database"}, "ground_state": {"method": "r²SCAN", "program": "our DFT code", "energy_above_hull_meV_per_atom": 0, "magnetic_order": "none"}, "run_times": {"this_property": ["Our DFT code, r²SCAN single point with Bader charges (6 atoms, 1,152 k-points): 19 s on 4 vCPUs (AMD EPYC)."]}}